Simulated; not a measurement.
{"formula": "Y2OS2", "space_group": "P2_1/c", "property": "point defect", "of": {"defect": "interstitial S"}, "method": {"name": "HSE06 supercell at one k-point, with the atoms held where r²SCAN left them after a search in PBEsol, and corrected for its size", "program": "VASP 6.6.1, with our DFT code for the band gap and the permittivities, and pydefect 0.10.1 for the correction"}, "notes": ["Charges from +2 to −2 were calculated, in a supercell of 60 atoms whose images lie 9.7 Å apart. There, at one mean-value k-point, away from Γ, VASP relaxed 22 defect structures with PBEsol, and then, with r²SCAN, the best at each charge that the defect held. A relaxation stops, often at its first step in the second functional, once it is predicted to gain under 4 meV more in the first or 8 meV in the second, and that gain is counted. One that runs out of steps may have up to 50 meV left. The size correction (after Kumagai and Oba) uses a static permittivity of 15.8 to 17.3 by axis.", "Only its likeliest places were calculated, so a lower one may have been missed. Only the nearest neighbours are listed, so longer bonds may be left out.", "The remaining notes are on the crystal's structure and ground state.", "The gap in r²SCAN is typically 20 to 30% too narrow, by our tests."], "caution": "Some of these results are doubtful; see the notes after them.", "structure": {"cell": {"a": 8.282, "b": 6.89, "c": 6.866, "beta": 99.48}, "sites": [["Y", "4e", 0.0757, 0.1444, 0.3217], ["Y", "4e", 0.3612, 0.5541, 0.2497], ["O", "4e", 0.1166, 0.0872, 0.6494], ["S", "4e", 0.1801, 0.6335, 0.5758], ["S", "4e", 0.4241, 0.2234, 0.4694]], "relaxed_in": "r²SCAN", "starting_structure": "a measured one from the Crystallography Open Database"}, "values": {"host_band_gap_eV": 3.58, "stable_charges": [2, 0, -2], "transition_levels": [{"charges": "+2/0", "above_valence_band_eV": 0.55, "below_conduction_band_eV": 3.04}, {"charges": "0/-2", "above_valence_band_eV": 2.57, "below_conduction_band_eV": 1.01}]}, "ground_state": {"method": "r²SCAN", "program": "our DFT code", "energy_above_hull_meV_per_atom": 11, "magnetic_order": "none"}, "notes_on_the_results": {"notes": ["VASP then ran HSE06 on five of the defect's structures and on the perfect cell, with the atoms held. Those are the states that were stable in r²SCAN or might become so, and the hybrid hasn't tested any other charge. The valence-band top is the perfect cell's highest level, moved by r²SCAN's step from its k-point to the true top, and the gap of 3.6 eV is HSE06's by our DFT code.", "As the Fermi level rises through the gap, the defect's charge goes from +2 to 0, then −2. (+2/0) lies 0.55 eV above the valence-band top and 3.04 eV below the conduction-band bottom. It takes more than one electron at once (negative U), and there the charge +1 lies 0.24 eV higher. (0/−2) lies 2.57 eV above the valence-band top and 1.01 eV below the conduction-band bottom. It takes more than one electron at once (negative U), and there the charge −1 lies 0.21 eV higher.", "Counting from the valence-band top, the study from r²SCAN's energies, in the same gap, has (+2/0) at 0.54 eV; (0/−2) at 2.58 eV.", "At a charge of −2, it has 4 Y at 2.57 to 2.72 Å and 3 S at 2.76 to 2.83 Å, and one S atom has moved 0.7 Å away from it. At a charge of 0, it has 1 S at 2.07 Å, and one S atom has moved 0.8 Å away from it. At a charge of +2, it has 2 S at 2.10 Å.", "Not every starting structure settled in the search for a distortion that traps a hole at a charge of −2, so a lower state at a charge of −1 may have been missed.", "HSE06 often makes so wide a gap too narrow, by a few tenths of an eV or, in the widest, by over 2 eV, so levels may lie further from one edge or both than is given, and one just inside the true gap may be missed."], "on_the_method": {"known_error": "This sort of defect wasn't checked systematically, but donors' levels deeper than 0.1 eV were 0.3 eV from measured ones on average, and anion vacancies' 0.5 eV."}}, "run_times": {"this_property": ["Our DFT code, r²SCAN single point (20 atoms, 24 k-points): 11 s on 4 vCPUs (AMD EPYC).", "Our DFT code, HSE06 single point with band energies (20 atoms, 24 k-points, bands at 1 k-point): 1.8 min on 16 vCPUs (AMD EPYC).", "Our DFT code, r²SCAN single point with band energies (20 atoms, 54 k-points, bands at 4 k-points): 18 s on 4 vCPUs (AMD EPYC).", "Our DFT code, r²SCAN DFPT Γ-point phonons, permittivity and Born charges with their ground state (20 atoms, 24 k-points, further k-points of its own for the field's response): 55 s on 16 vCPUs (AMD EPYC).", "pydefect, finite-size charge corrections, 31 runs: 2 to 7 s each on 4 vCPUs, summing to 98 s.", "Its runs, timed or not, include those on the perfect crystal, and the semilocal search for the defect's structures."]}}